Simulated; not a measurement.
{"formula": "YVO3", "space_group": "Imma", "property": "magnetic ordering temperature, exchange couplings and magnons", "method": {"name": "r²SCAN+U (U = 1 eV on V) fit to collinear orders' energies, with a classical Monte Carlo", "program": "The DFT code and UppASD 6.0.2", "known_error": "On oxides and fluorides with a U it was mostly too low, and came within a quarter of the measured ordering temperature for 7 of 9 in our first test but only 1 of 11 in a second, where it gave 0.1 to 2 times the measured one, and it was far too high for a ferromagnetic iodide."}, "notes": ["The couplings are from the energies of collinear orders, with the relaxed crystal held. 20 runs were made, in cells of up to 40 atoms. The k-meshes have 24 to 36 points.", "The magnons are from linear spin-wave theory without anisotropy.", "The Curie–Weiss temperature is much rougher than an ordering temperature, and can have the wrong sign where couplings compete.", "A coupling's neighbours are the number of such pairs that an atom of its first site has, on average.", "With the same couplings, quantum spins S would have mean-field and Curie–Weiss temperatures (S + 1)/S times as large as these classical ones.", "With a U the couplings and magnons may still be too strong. Classical spins order too low, which can hide that in the temperature.", "The remaining notes are on the crystal's structure and ground state.", "In our tests on oxides, the gap in r²SCAN with a U missed measured ones by 0.5 eV on average, and was about as often too wide as too narrow.", "r²SCAN+U can choose the wrong magnetic order, or give one to a crystal that really has none.", "With a U, an order of the d orbitals can distort a crystal far more than it really does."], "values": {"neel_temperature_K": 155, "mean_field_temperature_K": 219, "curie_weiss_temperature_K": 94, "model_keeps_the_order": true, "magnon_bandwidth_meV": 102, "fastest_magnon_speed_km_per_s": 10, "mean_spins_with_what_they_induce_μB": {"V": 2.0}, "chief_couplings": [{"pair": "V–V", "distance_Å": 3.79, "neighbours": 4, "spins": "parallel", "J_meV": 10.7}, {"pair": "V–V", "distance_Å": 3.95, "neighbours": 2, "spins": "opposed", "J_meV": -7.1}, {"pair": "V–V", "distance_Å": 5.34, "neighbours": 2, "spins": "parallel", "J_meV": -0.29}, {"pair": "V–V", "distance_Å": 5.39, "neighbours": 2, "spins": "parallel", "J_meV": -0.45}, {"pair": "V–V", "distance_Å": 5.47, "neighbours": 4, "spins": "opposed", "J_meV": -0.24}, {"pair": "V–V", "distance_Å": 5.47, "neighbours": 4, "spins": "opposed", "J_meV": -0.15}, {"pair": "V–V", "distance_Å": 6.64, "neighbours": 4, "spins": "opposed", "J_meV": -0.08}, {"pair": "V–V", "distance_Å": 7.59, "neighbours": 4, "spins": "parallel", "J_meV": -0.21}]}, "measured": ["Measured on YVO3 (perovskite): Néel temperature 115 K (onset of C-type order; changes to G-type at 77 K).", "Measured on YVO3 (perovskite, Pnma): Néel temperature 110 K.", "Measured on YVO3 (distorted perovskite, Pnma): Néel temperature 110 K (V sublattice, onset of weak ferromagnetism, magnetic measurement).", "Measured on YVO3 (Pnma): highest magnon energy 35 meV (roughly, at 5 K, by inelastic neutron scattering, on a powder)."], "structure": {"cell": {"a": 5.343, "b": 7.89, "c": 5.389}, "sites": [["Y", "4e", 0, 0.25, 0.4794], ["V", "4a", 0, 0, 0], ["O", "4e", 0, 0.25, 0.8857], ["O", "8g", 0.25, 0.0664, 0.25]], "relaxed_in": "r²SCAN+U (U = 1 eV on V)", "starting_structure": "a calculated one from the Open Quantum Materials Database"}, "ground_state": {"method": "r²SCAN+U", "program": "dft", "energy_above_hull_meV_per_atom": 60, "magnetic_order": "antiferromagnetic"}, "notes_on_the_results": {"notes": ["They are fitted to E = −Σ J e·e over pairs of unit vectors, so a positive J favours parallel spins. There are 9 couplings, out to 7.6 Å, which take in those of longer bonds. Of the couplings, 1 is too small to tell from none, and taken as none. The fit misses the energies by 0.06 meV per spin, where those energies span 57 meV per spin.", "All of one atom's couplings add up to: V +56.6 meV. In such a sum each counts as positive where it favours this order. In the model, parallel spins lie 16 meV per spin above this order, with the structure held.", "In the model this order is stable against every small turn, so no spiral, canting or other order lies lower.", "The remaining notes are on the crystal's structure and ground state.", "The crystal's relaxation began in space group R-3c with 10 atoms in the primitive cell, and didn't keep that symmetry.", "The crystal lies 60 meV per atom above another structure of this formula, a measured one (COD 1531189) in space group Pnma."]}, "run_times": {"this_property": ["r²SCAN+U single point, 3 runs (20 atoms, 36 k-points, spin-polarised): 19 to 25 s each on 4 vCPUs (AMD EPYC), summing to 66 s.", "r²SCAN+U single point, 17 runs (spin-polarised): from 11 s (20 atoms, 36 k-points) to 50 s (40 atoms, 24 k-points) on 16 vCPUs (AMD EPYC), summing to 6.7 min.", "UppASD, classical Heisenberg Monte Carlo temperature scan with the model's ground state and spin waves (4 spins and 52 couplings per cell, supercells of some thousands of spins): 23 s on 16 vCPUs (AMD EPYC).", "Together these used 2.0 vCPU-hours."]}}